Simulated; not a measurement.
{"formula": "BiIn3S6", "space_group": "P2_1/m", "property": "Bader charges", "method": {"name": "r²SCAN+rVV10, with Bader's analysis of the density", "program": "our DFT code", "known_error": "In our tests on over 100 crystals, our DFT code's and VASP's mean charges of an element differed by 0.01 e in the median, and by about 0.3 e at most, in perchlorates, where our DFT code's match a calculation with all the electrons."}, "notes": ["Sites are numbered by element in the order of the structure's list, and are given only where an element's atoms differ by 0.05 e or more.", "A Bader charge is not an oxidation state: in a salt it's usually smaller, and in an alloy it also counts how the atoms share the space.", "Our own script averages the atoms' charges, and gives any maximum of the density on a bond between two like atoms of a non-metal or metalloid to those atoms.", "The values leave out spin–orbit coupling.", "The remaining notes are on the crystal's structure and ground state.", "Without spin–orbit coupling, the gap in r²SCAN+rVV10 of a compound of Pb, Bi or Po can be far wider than the real one, as it is in PbTe and Bi₂Te₃.", "With spin–orbit coupling a gap in r²SCAN+rVV10 is usually too narrow, so it needn't be nearer the real one than the gap without."], "structure": {"cell": {"a": 10.711, "b": 3.871, "c": 12.467, "beta": 116.85}, "sites": [["Bi", "2e", 0.1005, 0.25, 0.4105], ["In", "2e", 0.2779, 0.25, 0.7888], ["In", "2e", 0.47, 0.25, 0.3623], ["In", "2e", 0.8804, 0.25, 0.034], ["S", "2e", 0.0271, 0.25, 0.7631], ["S", "2e", 0.1517, 0.25, 0.1071], ["S", "2e", 0.4869, 0.25, 0.7482], ["S", "2e", 0.6607, 0.25, 0.5795], ["S", "2e", 0.6634, 0.25, 0.0648], ["S", "2e", 0.8496, 0.25, 0.4054]], "relaxed_in": "r²SCAN+rVV10", "starting_structure": "a calculated one from the Alexandria database"}, "values": {"mean_charges_e": {"Bi": 1.4, "In": 1.41, "S": -0.94}, "charges_of_unlike_sites_e": {"S1": -0.96, "S2": -0.93, "S3": -0.91, "S4": -0.99, "S5": -0.87, "S6": -0.97}, "mean_basin_volumes_Å3": {"Bi": 21.3, "In": 16.0, "S": 26.9}}, "ground_state": {"method": "r²SCAN+rVV10", "program": "our DFT code", "energy_above_hull_meV_per_atom": 25, "magnetic_order": "none"}, "run_times": {"this_property": ["Our DFT code, r²SCAN+rVV10 single point with Bader charges (20 atoms, 84 k-points): 11 s on 16 vCPUs (AMD EPYC)."]}}